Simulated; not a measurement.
{"formula": "LaMg4Rh", "space_group": "Pmma", "property": "electric field gradients and quadrupole couplings", "method": {"name": "r²SCAN", "program": "dft", "known_error": "In our tests on 74 crystals, 83 quadrupole couplings of various elements lay typically 10% from the measured ones, and within 25% four times in five, though small ones can be far off."}, "notes": ["The gradients are for atoms at rest. Vzz is the tensor's principal value of largest size. A coupling is the size of eQVzz/h, for the isotope's tabulated quadrupole moment Q (Stone, IAEA, INDC(NDS)-0833, 2021). A site's number counts its element's sites in the structure's order."], "caution": "Some of these results are doubtful; see the notes after them.", "values": {"sites": {"La": {"Vzz_1e21_V_per_m2": 7.46, "asymmetry": 0.83, "Vzz_axis": "along c (towards a neighbouring Rh)", "isotope": "139La", "quadrupole_coupling_size_MHz": 37.2, "highest_NQR_line_MHz": 7.38}, "Mg1": {"Vzz_1e21_V_per_m2": -2.5, "asymmetry": 0.25, "isotope": "25Mg", "quadrupole_coupling_size_MHz": 12.0, "highest_NQR_line_MHz": 3.57}, "Mg2": {"Vzz_1e21_V_per_m2": 0.92, "asymmetry": 0.6, "isotope": "25Mg", "quadrupole_coupling_size_MHz": 4.45, "highest_NQR_line_MHz": 1.26}, "Mg3": {"Vzz_1e21_V_per_m2": 1.13, "asymmetry": 0.19, "isotope": "25Mg", "quadrupole_coupling_size_MHz": 5.43, "highest_NQR_line_MHz": 1.62}, "Rh": {"Vzz_1e21_V_per_m2": 14.0, "asymmetry": 0.2}}}, "structure": {"cell": {"a": 8.388, "b": 4.491, "c": 7.439}, "sites": [["La", "2e", 0.25, 0, 0.4221], ["Mg", "2a", 0, 0, 0], ["Mg", "2f", 0.25, 0.5, 0.0365], ["Mg", "4j", 0.061, 0.5, 0.7071], ["Rh", "2e", 0.25, 0, 0.7719]], "relaxed_in": "r²SCAN", "starting_structure": "a calculated one from the Alexandria database"}, "ground_state": {"method": "r²SCAN", "program": "dft", "energy_above_hull_meV_per_atom": 0, "magnetic_order": "none"}, "notes_on_the_results": {"notes": ["At Mg1, Mg2, Mg3 and Rh, a coarser mesh of k-points may change the gradient by up to a quarter, or by 0.04 × 10²¹ V/m² where it is small.", "Where the asymmetry is near 1, Vzz's sign and axis say little."]}, "run_times": {"this_property": ["r²SCAN single point with electric field gradients, 2 runs (12 atoms): 9 s (320 k-points) and 18 s (720 k-points) on 16 vCPUs (AMD EPYC)."]}}